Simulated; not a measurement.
{"subject": "Segregation of C as an interstitial to the coincidence interface of tetragonal MoSi2(110) with Si-terminated 3C-SiC(111)", "series": ["Guests as interstitials at the coincidence interface of tetragonal MoSi2(110) with Si-terminated 3C-SiC(111), in which the guest changes", "C as an interstitial at the interfaces of MoSi2 (C11b), in which the other material or the faces that meet changes"], "method": "Plane-wave PAW r²SCAN, at a cutoff of 450 eV, with no spin–orbit coupling, zero-point energy or entropy. The periodic cell has 144 sites and one guest for every 0.71 nm² of the interface, 9.0 Å from its images. Its size is fixed, and its second interface, whose atoms are held, is 13.5 Å away across the MoSi2. The learned potential PET-MAD proposed forms at the interface from 66 starts. r²SCAN relaxed 6 of those forms, mostly the likeliest to be lowest. The perfect crystal, in a cell of 81 sites, was searched likewise. Throughout, the perfect crystal included, the guest is an added atom. It may prefer another sort of site, which isn't compared here. A guest beside a vacancy wasn't tried, and a large one may lie lower there. Nor was it tried on the sites of the SiC or inside that, where it may lie lower. Relaxations ran to 0.015 eV/Å, looser than the program's default, on 6 k-points with a Gaussian smearing of 0.25 eV. Each energy is a single point on 35 k-points, at a smearing of 0.15 eV, with a search for lower electronic states, extrapolated to no smearing. In those the program solves a few k-points and interpolates to the rest, which isn't its default, and the search's trials take a coarser mesh. The other cells' meshes are about as dense. The other methods are such single points on r²SCAN's lowest structures, scaled to their own volume of MoSi2: PBEsol (390 eV, lengths × 0.9978) and RPBE (390 eV, lengths × 1.0101). Neighbours are an element's atoms up to 1.25 times as far as its nearest. A segregation energy is a form's energy less that of the guest's lowest form in the perfect crystal, so a negative one means that the interface binds it. The perfect crystal's two low forms were also relaxed in r²SCAN in a cell of 432 sites, where that method puts the other one lower. That changes its lowest energy by -0.12 eV in r²SCAN, -0.04 eV in PBEsol and -0.03 eV in RPBE, and the segregation energies count from there. Whether the guest would dissolve or precipitate isn't tested.", "known_errors": "In our tests on 6 cases at interfaces, twice the area moved the lowest segregation energy by 0.04 eV on average (8% of the mean size, and at most 0.11 eV), and the change in the work of separation by 0.07 eV on average (8% of the mean size, and at most 0.18 eV). Harder searches on other potentials found a form over 0.05 eV lower, in the bulk or at the interface, in none of 20 random cases, and on the faces in 4 of 20. None of those tests had a compound wire or SiO2. An added guest in a conducting compound has many forms. In MoSi2 and WSi2 a defect's energy can converge slowly with the cell's size. So a weak binding's sign may differ at a lower coverage. ", "lab_check": "Too few measurements could be compared to pass or fail our segregation energies at interfaces. Against the only one, a loosely measured enthalpy at Al's interface with Al₂O₃, r²SCAN bound the guest too weakly, by 57% of the measured size.", "clean_interface": {"method": "r²SCAN", "surface_cells_of_wire_and_partner": [4, 9], "angle_between_their_shortest_lattice_vectors_deg": 0.1, "wire_strain_percent": 0, "partner_principal_strains_percent": [-2.0, -2.3], "wire_thickness_A": 13.5, "partner_thickness_A": 10.5, "wire_atoms_in_a_full_layer": 12, "wire_atoms_added_at_the_interface": 0, "wires_outer_layers": [{"atoms": 12, "spacing_from_the_partners_first_layer_A": 2.42}], "pairs_across_the_interface": {"Mo-C": {"shortest_A": 3.04}, "Mo-Si": {"shortest_A": 2.52, "within_3.18_A": {"pairs_per_nm2": 9.9, "mean_A": 2.78}}, "Si-C": {"shortest_A": 3.09}, "Si-Si": {"shortest_A": 2.34, "within_2.66_A": {"pairs_per_nm2": 2.8, "mean_A": 2.4}}}, "work_of_separation_J_m2": 3.28, "work_of_parting_one_layer_within_the_wire_J_m2": 4.05, "found_by": "learned potentials' searches over translations and the number of the wire's formula units, with the lowest forms relaxed in r²SCAN. The orientation and termination were chosen, and the interface was kept sharp."}, "in_the_perfect_crystal": [{"form": "interstitial", "r²SCAN": {"nearest_site_of_the_clean_cell_A": 1.62, "guest_to_neighbours_A": {"Si": [1.84, 1.84, 1.95], "Mo": [2.03, 2.19]}, "guest_Voronoi_volume_A3": 8.4, "largest_move_of_the_host_A": 0.23, "guest_Bader_charge_e": -2.57}}, {"form": "interstitial", "r²SCAN": {"nearest_site_of_the_clean_cell_A": 1.29, "guest_to_neighbours_A": {"Si": [1.7, 1.7], "Mo": [2.23, 2.23, 2.3, 2.3]}, "guest_Voronoi_volume_A3": 8.8, "largest_move_of_the_host_A": 0.42, "guest_Bader_charge_e": -2.6, "above_the_lowest_eV": 0.05}}], "at_the_interface": [{"form": "interstitial, 0.5 Å from the plane", "such_places_per_nm2": 1.41, "r²SCAN": {"nearest_site_of_the_clean_cell_A": 1.46, "guest_to_neighbours_A": {"Si": [1.79, 1.8, 1.82], "Mo": [2.43, 2.52]}, "guest_Voronoi_volume_A3": 10.5, "largest_move_of_the_host_A": 0.37, "guest_Bader_charge_e": -2.62, "segregation_energy_eV": -4.68}}, {"form": "interstitial, 0.4 Å from the plane", "such_places_per_nm2": 1.41, "r²SCAN": {"nearest_site_of_the_clean_cell_A": 1.4, "guest_to_neighbours_A": {"Si": [1.8, 1.82, 1.83], "Mo": [2.33, 2.55]}, "guest_Voronoi_volume_A3": 10.3, "largest_move_of_the_host_A": 0.41, "guest_Bader_charge_e": -2.6, "segregation_energy_eV": -4.29}}, {"form": "interstitial, 0.5 Å from the plane", "such_places_per_nm2": 1.41, "r²SCAN": {"nearest_site_of_the_clean_cell_A": 1.42, "guest_to_neighbours_A": {"Si": [1.8, 1.81, 1.83], "Mo": [2.35, 2.54]}, "guest_Voronoi_volume_A3": 10.3, "largest_move_of_the_host_A": 0.54, "guest_Bader_charge_e": -2.61, "segregation_energy_eV": -4.22}}, {"form": "interstitial, 0.3 Å from the plane", "such_places_per_nm2": 1.41, "r²SCAN": {"nearest_site_of_the_clean_cell_A": 1.4, "guest_to_neighbours_A": {"Si": [1.79, 1.88, 1.88], "Mo": [2.38, 2.5]}, "guest_Voronoi_volume_A3": 10.0, "largest_move_of_the_host_A": 0.41, "guest_Bader_charge_e": -2.58, "segregation_energy_eV": -4.21}}, {"form": "interstitial, 0.3 Å from the plane", "such_places_per_nm2": 1.41, "r²SCAN": {"nearest_site_of_the_clean_cell_A": 1.53, "guest_to_neighbours_A": {"Si": [1.77, 1.79, 1.83]}, "guest_Voronoi_volume_A3": 10.7, "largest_move_of_the_host_A": 0.31, "guest_Bader_charge_e": -2.61, "segregation_energy_eV": -3.99}}, {"form": "interstitial, 0.4 Å from the plane", "such_places_per_nm2": 1.41, "r²SCAN": {"nearest_site_of_the_clean_cell_A": 1.53, "guest_to_neighbours_A": {"Si": [1.8, 1.81, 1.85], "Mo": [2.35, 2.55]}, "guest_Voronoi_volume_A3": 10.3, "largest_move_of_the_host_A": 0.48, "guest_Bader_charge_e": -2.59, "segregation_energy_eV": -3.92}}], "lowest_form": {"segregation_energy_eV": {"r²SCAN": -4.68, "PBEsol": -4.04, "RPBE": -4.14}, "agreement": "The methods agree on the sign. In r²SCAN, PBEsol and RPBE the interface binds the guest. They span 0.64 eV, or 14% of the largest."}, "cohesion": {"method": "The cell is parted between its two materials by 13 Å of vacuum, with a dipole correction, and relaxed. The change in the work of separation is the guest's energy on the faces less that in its lowest form at the interface (Rice and Wang's measure), so a positive one strengthens it and a negative one embrittles it. This is ideal brittle parting, with no plasticity, and it matters only as far as the guest gathers there. r²SCAN relaxed 6 of the potential's forms on the faces. The two materials stay joined at the cell's second interface.", "lab_check": "This sort missed its lab check, of the sign of a guest's effect on adhesion. With the guest in the lowest form that counted on either face, r²SCAN (in some cases r²SCAN+rVV10) had the right sign in 12 of 13 cases where it lowers a measured adhesion, and in 6 of 11 where it raises one (3 of 11 before we found values on oxides' faces unsound, and stopped counting them). With the guest kept on the wire's face those were 9 of 13 and 9 of 11. Most of the measurements are loose, and a bare face can be far more reactive than a real one.", "doubts": ["Some of these results are doubtful; see the notes after them."], "with_the_guest_on_the_face_of_the_wire": {"form": "added, 0.9 Å beyond the outermost plane of the face of MoSi2", "r²SCAN": {"guest_to_neighbours_A": {"Si": [1.78, 1.78], "Mo": [2.37, 2.38]}, "largest_move_of_the_host_A": 0.27, "guest_Bader_charge_e": -2.28, "change_in_work_function_eV": 0.5, "segregation_energy_eV": -4.12}, "change_in_work_of_separation_eV_per_guest": {"r²SCAN": 0.56, "PBEsol": 0.3, "RPBE": 0.33}, "at_this_coverage": {"r²SCAN": {"J_m2": 0.13, "percent_of_the_clean_work": 3.9}}, "agreement": "The methods agree on the sign. In r²SCAN, PBEsol and RPBE it raises the work of this parting, which isn't the easiest. They span 0.26 eV, or 46% of the largest."}, "with_the_guest_on_the_face_of_the_other_material": {"form": "added, 0.8 Å beyond the outermost plane of the face of SiC", "r²SCAN": {"guest_to_neighbours_A": {"C": [1.71], "Si": [1.9, 1.9, 1.91]}, "largest_move_of_the_host_A": 0.25, "guest_Bader_charge_e": -1.76, "change_in_work_function_eV": -1.33, "segregation_energy_eV": -4.22}, "change_in_work_of_separation_eV_per_guest": {"r²SCAN": 0.45, "PBEsol": -0.17, "RPBE": 0.06}, "at_this_coverage": {"r²SCAN": {"J_m2": 0.1, "percent_of_the_clean_work": 3.1}}, "agreement": "The methods disagree on the sign. In PBEsol it lowers the work of separation of the interface. In r²SCAN and RPBE it raises the work of separation of the interface. They span 0.62 eV, or 138% of the largest."}, "notes_on_the_results": {"doubts": ["In r²SCAN, PBEsol and RPBE, on the faces, the cell without the guest is magnetic, and the guest can change its moments."]}}, "structure": {"about": "The lowest form at the interface, relaxed in r²SCAN, in Å, from the guest outwards. The interface is normal to z.", "cell": [[9.035, 0.0, 0.0], [4.496, 7.837, 0.0], [-0.496, 0.055, 24.047]], "atoms": "C 0.00 0.00 0.00; Si -1.15 0.92 -1.00; Si -0.16 -0.10 1.79; Si 1.28 -0.83 -0.98; Mo -1.06 -1.98 -0.92; Mo 1.16 2.03 -0.93; C -0.22 1.64 2.36; C 1.33 -1.04 2.34; C -1.67 -0.97 2.37; Si 1.28 2.47 1.59; Si 2.84 -0.18 1.67; Si 0.07 -1.28 -3.09; Si 0.08 1.37 -3.11; Si -3.28 -0.66 -0.72; Si -1.75 2.47 1.73; Si 1.21 -3.23 -0.57; Si -1.64 -2.69 1.62; Si 1.29 -2.80 1.75; Si 3.40 0.70 -0.79; Si -1.02 3.38 -0.71; Si -3.17 -0.10 1.74; Mo -2.20 0.06 -3.06; Mo 2.34 0.05 -3.07; Mo -3.33 1.99 -0.67; C 2.81 1.59 2.28; C -3.23 1.61 2.42; C -0.22 -3.63 2.40; Si -0.22 1.61 4.22; Si -2.17 -2.57 -3.06; Si 1.30 -1.04 4.23; Si -2.22 2.67 -3.00; Si 2.37 -2.57 -3.02; Si 2.34 2.66 -3.04; Si -1.71 -1.01 4.25; Si -3.28 -3.25 -0.87; Si 3.40 3.33 -0.75; Mo 0.10 -3.89 -3.04; C 1.28 0.72 4.83; C -1.72 0.73 4.88; C -0.21 -1.90 4.88; Si 4.33 2.50 1.71; Si 2.80 1.59 4.20; C -3.20 -3.59 2.23; C -4.68 -1.00 2.33; Si -1.05 0.71 -5.32; Si 1.24 -0.58 -5.32; Si -4.44 -1.26 -3.03; Si -3.23 1.60 4.29; Si -0.22 -3.64 4.25; Si 4.61 1.37 -3.02; Si -4.76 -2.73 1.61; Mo -1.03 -1.89 -5.30; Mo 1.22 2.02 -5.32; C -0.22 3.34 4.85; Mo -5.52 -1.91 -0.85; C 2.81 -1.90 4.85; C -3.21 -1.90 4.85; Si -3.29 -0.58 -5.32; Si 1.23 -3.21 -5.29; Si -1.04 3.34 -5.31; Si -3.21 -3.62 4.16; Si 3.48 0.72 -5.31; Si -4.71 -1.02 4.23; C 2.77 3.32 4.86; C 4.29 0.72 4.87; Mo 3.48 -1.89 -5.31; Mo -4.43 -3.87 -3.09; Si 1.27 0.70 6.72; Si -1.73 0.71 6.75; Si -3.30 -3.21 -5.31; Si -0.23 -1.93 6.77; Si 3.49 3.34 -5.29; C -0.23 -0.18 7.37; Si -0.24 3.32 6.72; Si 2.78 -1.92 6.73; C -6.22 -3.63 2.36; Si 0.10 -1.22 -7.56; Si 0.11 1.39 -7.58; Si -3.23 -1.91 6.74; C 2.77 -0.18 7.33; Mo -2.15 0.08 -7.55; C 1.26 2.43 7.37; Mo 2.37 0.09 -7.55; C -1.76 2.45 7.37; Si 2.76 3.31 6.77; Si 4.28 0.70 6.75; C 1.28 -2.78 7.42; C -3.23 -0.17 7.38; Mo 5.74 2.02 -5.30; C -1.75 -2.78 7.43; Si -2.14 -2.52 -7.57; C 5.79 3.34 4.90; Si -2.17 2.69 -7.56; Si 2.39 -2.52 -7.57; Si 2.34 2.69 -7.57; Si -6.23 -3.64 4.24; Mo 0.12 -3.83 -7.52; Si -4.41 -1.23 -7.56; C 4.26 2.42 7.43; Si 4.64 1.40 -7.56; C -4.75 -2.79 7.33; Si -0.23 -0.19 9.24; Si 5.76 3.32 6.79; Mo -4.40 -3.84 -7.55; Si 2.75 -0.20 9.20; Si 1.23 2.41 9.25; Si -1.76 2.44 9.24; Si -3.23 -0.18 9.26; Si 1.25 -2.81 9.34; Si -1.76 -2.82 9.36; C -0.28 1.54 9.81; Si 1.26 -0.53 -9.85; Si -1.02 0.75 -9.88; Mo -1.00 -1.86 -9.77; C 1.28 -1.03 9.92; Mo 1.24 2.06 -9.81; C -1.73 -1.03 9.99; Si 1.26 -3.16 -9.76; C 2.70 1.49 9.93; Si -3.25 -0.54 -9.88; Si 3.49 0.73 -9.82; Si -1.00 3.37 -9.85; Mo 3.52 -1.85 -9.77; Si 4.24 2.42 9.36; C -0.26 -3.68 9.92; C -3.23 1.55 9.99; Si -4.78 -2.81 9.20; Si -3.29 -3.16 -9.82; C -4.76 -1.06 9.75; Si 3.51 3.37 -9.76; C -3.33 -3.69 9.92; Mo 5.76 2.06 -9.77; Si -0.34 1.50 11.70; Si -0.39 -1.17 11.92; Mo 1.91 0.16 11.98; C -6.23 -3.67 9.92; Mo -2.61 0.18 12.01; Si -2.15 -2.52 -11.98; Si 2.42 -2.48 -11.95; Mo 0.16 -3.79 -11.89; Si -2.68 2.78 11.93; Si 2.41 2.75 -12.00; Si -4.84 -1.11 11.63; Si 4.61 1.42 -11.98; Mo -4.88 -3.72 11.97"}, "run_times": ["relaxations with the learned potential PET-MAD, which propose the guest's sites, 3 runs (81 to 144 atoms): 134 to 320 s each on 16 vCPUs (AMD EPYC, Intel Xeon).", "r²SCAN relaxation, 24 runs (81 to 145 atoms): 51 to 1,557 s each on 8 vCPUs (AMD EPYC, Intel Xeon).", "r²SCAN single point, with a search for lower electronic states, in the DFT code, 5 runs (81 to 82 atoms): 231 to 345 s each on 8 vCPUs (AMD EPYC).", "PBEsol stresses of the perfect crystal, for its lattice, in the DFT code (3 atoms): 20 s on 16 vCPUs (AMD EPYC).", "PBEsol single point, with a search for lower electronic states, in the DFT code, 4 runs (81 to 82 atoms): 136 to 183 s each on 8 vCPUs (AMD EPYC, Intel Xeon).", "RPBE stresses of the perfect crystal, for its lattice, in the DFT code (3 atoms): 19 s on 16 vCPUs (AMD EPYC).", "RPBE single point, with a search for lower electronic states, in the DFT code, 4 runs (81 to 82 atoms): 157 to 194 s each on 8 vCPUs (AMD EPYC, Intel Xeon).", "r²SCAN single point, with a search for lower electronic states, in the DFT code, 7 runs (144 to 145 atoms): 342 to 895 s each on 16 vCPUs (AMD EPYC, Intel Xeon).", "PBEsol single point, with a search for lower electronic states, in the DFT code, 4 runs (144 to 145 atoms): 21 to 64 s each on one H200.", "PBEsol single point, with a search for lower electronic states, in the DFT code (144 atoms): 190 s on 16 vCPUs (AMD EPYC).", "RPBE single point, with a search for lower electronic states, in the DFT code, 4 runs (144 to 145 atoms): 16 to 51 s each on one H200.", "RPBE single point, with a search for lower electronic states, in the DFT code (144 atoms): 171 s on 16 vCPUs (AMD EPYC).", "r²SCAN single point, with a search for lower electronic states, in the DFT code, 3 runs (144 to 145 atoms): 71 to 88 s each on one H200.", "rev-vdW-DF2 stresses of the perfect crystal, for its lattice, in the DFT code (3 atoms): 36 s on 16 vCPUs (Intel Xeon).", "rev-vdW-DF2 single point, with a search for lower electronic states, in the DFT code, 2 runs (81 to 82 atoms): 119 to 213 s each on 8 vCPUs (AMD EPYC, Intel Xeon).", "r²SCAN relaxation, 2 runs (433 atoms): 17 to 21 s each on one H100.", "r²SCAN single point, with a search for lower electronic states, in the DFT code, 3 runs (432 to 433 atoms): 51 to 92 s each on one H100.", "PBEsol single point, with a search for lower electronic states, in the DFT code, 3 runs (432 to 433 atoms): 25 to 34 s each on one H100.", "RPBE single point, with a search for lower electronic states, in the DFT code, 3 runs (432 to 433 atoms): 22 to 35 s each on one H100.", "rev-vdW-DF2 single point, with a search for lower electronic states, in the DFT code, 3 runs (432 to 433 atoms): 28 to 34 s each on one H100."]}